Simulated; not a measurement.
{"formula": "BaAg5Cd", "space_group": "I-4m2", "property": "plasma frequency and Fermi velocity", "method": {"name": "r²SCAN", "program": "The DFT code and BoltzTraP2 26.3.1", "known_error": "In our tests on 28 metals, its plasma frequencies missed the measured ones by 13% in the median and were mostly too high, most of all in the magnets Fe and FeSn, at 1.7 and 2.6 times the measured."}, "notes": ["BoltzTraP2 interpolated the bands from 876 irreducible k-points. The sums over the Fermi surface are at 300 K, without spin–orbit coupling. The plasma frequency is Drude's, unscreened. All electrons are taken to have one mean free path λ, which isn't calculated. Correlations that make electrons heavier are left out."], "caution": "The crystal's structure or ground state is in some doubt; see the notes after the results.", "values": {"plasma_frequency_eV": 4.84, "rms_fermi_velocity_1e5_m_per_s": 6.36, "resistivity_times_mean_free_path_1e-16_ohm_m2": 15.5, "lowest_plasma_frequency_eV": 4.06, "highest_plasma_frequency_eV": 5.19, "resistivity_times_mean_free_path_along_best_axis_1e-16_ohm_m2": 13.9, "resistivity_times_mean_free_path_along_worst_axis_1e-16_ohm_m2": 20.1}, "structure": {"cell": {"a": 7.356, "c": 5.649}, "sites": [["Ba", "2a", 0, 0, 0], ["Ag", "2c", 0, 0.5, 0.25], ["Ag", "8g", 0.309, 0.309, 0], ["Cd", "2d", 0, 0.5, 0.75]], "relaxed_in": "r²SCAN", "starting_structure": "a calculated one, made by putting other elements into a structure from the Materials Project or the Crystallography Open Database and relaxing it with the learned potential PET-OMat"}, "ground_state": {"method": "r²SCAN", "program": "dft", "energy_above_hull_meV_per_atom": 25, "magnetic_order": "none"}, "notes_on_the_results": {"notes": ["The plasma frequency is 5.19 eV in the ab plane and 4.06 along c, with a root mean square of 4.84. On their own k-mesh, these sums have 0.48 states per eV and atom at the Fermi level.", "The resistivity times λ is 13.9 × 10⁻¹⁶ Ω m² in the ab plane and 20.1 along c, with a harmonic mean of 15.5.", "The remaining notes are on the crystal's structure and ground state.", "The crystal lies 25 meV per atom above another structure of this formula, one from Alexandria in space group Pnma."]}, "run_times": {"this_property": ["r²SCAN single point with band energies, 2 runs (7 atoms, 7×7×7 k-mesh): 31 s (bands at 59 k-points) and 49 s (bands at 138 k-points) on 4 vCPUs (Intel Xeon).", "r²SCAN single point with band energies, 5 runs (7 atoms, 7×7×7 k-mesh): from 10 s (bands at 349 k-points) to 41 s (bands at 876 k-points) on 16 vCPUs, summing to 1.9 min.", "BoltzTraP2, band interpolation and Boltzmann transport, 4 runs (7 atoms, 6 bands): from 11 s (138 irreducible k-points) to 17 s (876 irreducible k-points) on 4 vCPUs (AMD EPYC), summing to 54 s.", "Together these used 39 vCPU-minutes."]}}